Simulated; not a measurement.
{"series": "Responses to fields and strains: GaN with 4 Mg on cation sites and 4 Hf on cation sites, in a cell of 48 formula units, as a film", "what_changes": "the strain", "about": "These values are gathered from the members' own records, and the series may have further members that aren't given here. A pair of members is compared in the methods that have both. The methods disagree on it if two put it in opposite orders, each by more than any stated margin, and it's otherwise too close to tell if one is within that margin. Signs are counted likewise. A percentage is null where the mean size is within the margin. Agreement between methods doesn't show that they're right.", "quantities": [{"quantity": "the wurtzite phase's static permittivity along c", "methods_and_checks": ["DFT, for one domain at 0 K, from structures that the learned potential PET-MAD proposed. Each functional has its own relaxations. Against measurements, the static permittivity of stress-free cells in r²SCAN+rVV10 had errors of +0 to +1% (2 values) in GaN."], "members": [{"member": "-2%", "r²SCAN+rVV10": 11.25, "r²SCAN": 11.33, "PBEsol": 11.96, "LDA": 11.54}, {"member": "0%", "r²SCAN+rVV10": 11.88, "r²SCAN": 11.95, "PBEsol": 12.68, "LDA": 12.22}, {"member": "2%", "r²SCAN+rVV10": 12.52, "r²SCAN": 12.59, "PBEsol": 13.43, "LDA": 12.92}], "agreement": {"margin": 0.05, "all methods": {"on_each_member's_sign": {"agree": 3, "disagree": 0}, "on_each_pair's_order": {"agree": 3, "disagree": 0}}, "r²SCAN against r²SCAN+rVV10": {"on_each_member's_sign": {"agree": 3, "disagree": 0}, "on_each_pair's_order": {"agree": 3, "disagree": 0}, "mean_difference": 0.0733, "mean_absolute_difference_as_percent_of_the_mean_size": 0.6, "mean_absolute_difference_in_changes_between_members_as_percent_of_their_mean_size": 0.8}, "PBEsol against r²SCAN+rVV10": {"on_each_member's_sign": {"agree": 3, "disagree": 0}, "on_each_pair's_order": {"agree": 3, "disagree": 0}, "mean_difference": 0.807, "mean_absolute_difference_as_percent_of_the_mean_size": 6.8, "mean_absolute_difference_in_changes_between_members_as_percent_of_their_mean_size": 15.7}, "LDA against r²SCAN+rVV10": {"on_each_member's_sign": {"agree": 3, "disagree": 0}, "on_each_pair's_order": {"agree": 3, "disagree": 0}, "mean_difference": 0.343, "mean_absolute_difference_as_percent_of_the_mean_size": 2.9, "mean_absolute_difference_in_changes_between_members_as_percent_of_their_mean_size": 8.7}}}, {"quantity": "the wurtzite phase's e33, in C/m²", "methods_and_checks": ["DFT, for one domain at 0 K, from structures that the learned potential PET-MAD proposed. Each functional has its own relaxations. This quantity wasn't checked against measurements in GaN."], "members": [{"member": "-2%", "r²SCAN+rVV10": 0.88, "r²SCAN": 0.81, "PBEsol": 0.85, "LDA": 0.93}, {"member": "0%", "r²SCAN+rVV10": 1.25, "r²SCAN": 1.17, "PBEsol": 1.23, "LDA": 1.3}, {"member": "2%", "r²SCAN+rVV10": 1.59, "r²SCAN": 1.51, "PBEsol": 1.57, "LDA": 1.63}], "agreement": {"margin": 0.015, "all methods": {"on_each_member's_sign": {"agree": 3, "disagree": 0}, "on_each_pair's_order": {"agree": 3, "disagree": 0}}, "r²SCAN against r²SCAN+rVV10": {"on_each_member's_sign": {"agree": 3, "disagree": 0}, "on_each_pair's_order": {"agree": 3, "disagree": 0}, "mean_difference": -0.0767, "mean_absolute_difference_as_percent_of_the_mean_size": 6.2, "mean_absolute_difference_in_changes_between_members_as_percent_of_their_mean_size": 1.4}, "PBEsol against r²SCAN+rVV10": {"on_each_member's_sign": {"agree": 3, "disagree": 0}, "on_each_pair's_order": {"agree": 3, "disagree": 0}, "mean_difference": -0.0233, "mean_absolute_difference_as_percent_of_the_mean_size": 1.9, "mean_absolute_difference_in_changes_between_members_as_percent_of_their_mean_size": 1.4}, "LDA against r²SCAN+rVV10": {"on_each_member's_sign": {"agree": 3, "disagree": 0}, "on_each_pair's_order": {"agree": 3, "disagree": 0}, "mean_difference": 0.0467, "mean_absolute_difference_as_percent_of_the_mean_size": 3.8, "mean_absolute_difference_in_changes_between_members_as_percent_of_their_mean_size": 1.4}}}, {"quantity": "the wurtzite phase's d33 with its plane clamped, in pm/V", "methods_and_checks": ["DFT, for one domain at 0 K, from structures that the learned potential PET-MAD proposed. Each functional has its own relaxations. This quantity wasn't checked against measurements in GaN."], "members": [{"member": "-2%", "r²SCAN+rVV10": 2.42, "r²SCAN": 2.24, "PBEsol": 2.48, "LDA": 2.54}, {"member": "0%", "r²SCAN+rVV10": 3.86, "r²SCAN": 3.66, "PBEsol": 4.03, "LDA": 3.99}, {"member": "2%", "r²SCAN+rVV10": 5.55, "r²SCAN": 5.34, "PBEsol": 5.83, "LDA": 5.68}], "agreement": {"margin": 0.05, "all methods": {"on_each_member's_sign": {"agree": 3, "disagree": 0}, "on_each_pair's_order": {"agree": 3, "disagree": 0}}, "r²SCAN against r²SCAN+rVV10": {"on_each_member's_sign": {"agree": 3, "disagree": 0}, "on_each_pair's_order": {"agree": 3, "disagree": 0}, "mean_difference": -0.197, "mean_absolute_difference_as_percent_of_the_mean_size": 5.0, "mean_absolute_difference_in_changes_between_members_as_percent_of_their_mean_size": 1.0}, "PBEsol against r²SCAN+rVV10": {"on_each_member's_sign": {"agree": 3, "disagree": 0}, "on_each_pair's_order": {"agree": 3, "disagree": 0}, "mean_difference": 0.17, "mean_absolute_difference_as_percent_of_the_mean_size": 4.3, "mean_absolute_difference_in_changes_between_members_as_percent_of_their_mean_size": 7.0}, "LDA against r²SCAN+rVV10": {"on_each_member's_sign": {"agree": 3, "disagree": 0}, "on_each_pair's_order": {"agree": 3, "disagree": 0}, "mean_difference": 0.127, "mean_absolute_difference_as_percent_of_the_mean_size": 3.2, "mean_absolute_difference_in_changes_between_members_as_percent_of_their_mean_size": 0.3}}}, {"quantity": "the wurtzite phase's thickness coupling kt², in %", "methods_and_checks": ["DFT, for one domain at 0 K, from structures that the learned potential PET-MAD proposed. Each functional has its own relaxations. This quantity wasn't checked against measurements in GaN."], "members": [{"member": "-2%", "r²SCAN+rVV10": 2.1, "r²SCAN": 1.8, "PBEsol": 2.0, "LDA": 2.3}, {"member": "0%", "r²SCAN+rVV10": 4.4, "r²SCAN": 3.9, "PBEsol": 4.2, "LDA": 4.6}, {"member": "2%", "r²SCAN+rVV10": 7.4, "r²SCAN": 6.8, "PBEsol": 7.1, "LDA": 7.5}], "agreement": {"margin": 0.15, "all methods": {"on_each_member's_sign": {"agree": 3, "disagree": 0}, "on_each_pair's_order": {"agree": 3, "disagree": 0}}, "r²SCAN against r²SCAN+rVV10": {"on_each_member's_sign": {"agree": 3, "disagree": 0}, "on_each_pair's_order": {"agree": 3, "disagree": 0}, "mean_difference": -0.467, "mean_absolute_difference_as_percent_of_the_mean_size": 10.1, "mean_absolute_difference_in_changes_between_members_as_percent_of_their_mean_size": 5.7}, "PBEsol against r²SCAN+rVV10": {"on_each_member's_sign": {"agree": 3, "disagree": 0}, "on_each_pair's_order": {"agree": 3, "disagree": 0}, "mean_difference": -0.2, "mean_absolute_difference_as_percent_of_the_mean_size": 4.3, "mean_absolute_difference_in_changes_between_members_as_percent_of_their_mean_size": 3.8}, "LDA against r²SCAN+rVV10": {"on_each_member's_sign": {"agree": 3, "disagree": 0}, "on_each_pair's_order": {"agree": 3, "disagree": 0}, "mean_difference": 0.167, "mean_absolute_difference_as_percent_of_the_mean_size": 3.6, "mean_absolute_difference_in_changes_between_members_as_percent_of_their_mean_size": 1.9}}}, {"quantity": "the wurtzite phase's C33, in GPa", "methods_and_checks": ["DFT, for one domain at 0 K, from structures that the learned potential PET-MAD proposed. Each functional has its own relaxations. Against measurements, the stiffness of stress-free cells in r²SCAN+rVV10 had errors of −2 to +5% (5 values) in GaN."], "members": [{"member": "-2%", "r²SCAN+rVV10": 365.0, "r²SCAN": 361.0, "PBEsol": 344.0, "LDA": 367.0}, {"member": "0%", "r²SCAN+rVV10": 323.0, "r²SCAN": 320.0, "PBEsol": 304.0, "LDA": 325.0}, {"member": "2%", "r²SCAN+rVV10": 286.0, "r²SCAN": 284.0, "PBEsol": 269.0, "LDA": 288.0}], "agreement": {"margin": 1.5, "all methods": {"on_each_member's_sign": {"agree": 3, "disagree": 0}, "on_each_pair's_order": {"agree": 3, "disagree": 0}}, "r²SCAN against r²SCAN+rVV10": {"on_each_member's_sign": {"agree": 3, "disagree": 0}, "on_each_pair's_order": {"agree": 3, "disagree": 0}, "mean_difference": -3.0, "mean_absolute_difference_as_percent_of_the_mean_size": 0.9, "mean_absolute_difference_in_changes_between_members_as_percent_of_their_mean_size": 2.5}, "PBEsol against r²SCAN+rVV10": {"on_each_member's_sign": {"agree": 3, "disagree": 0}, "on_each_pair's_order": {"agree": 3, "disagree": 0}, "mean_difference": -19.0, "mean_absolute_difference_as_percent_of_the_mean_size": 5.9, "mean_absolute_difference_in_changes_between_members_as_percent_of_their_mean_size": 5.1}, "LDA against r²SCAN+rVV10": {"on_each_member's_sign": {"agree": 3, "disagree": 0}, "on_each_pair's_order": {"agree": 3, "disagree": 0}, "mean_difference": 2.0, "mean_absolute_difference_as_percent_of_the_mean_size": 0.6, "mean_absolute_difference_in_changes_between_members_as_percent_of_their_mean_size": 0.0}}}]}